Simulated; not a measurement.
{"formula": "CsRb2VO4", "space_group": "Pmn2_1", "property": "effective masses", "method": {"name": "r²SCAN without spin–orbit coupling or phonons, as the bare bands' conductivity masses, averaged over each edge's carriers at 300 K", "program": "The DFT code and BoltzTraP2 26.3.1", "known_error": "We have no test on bands as narrow as its holes', whose masses depend strongly on the functional, and whose real carriers often hop as small polarons, while in our tests the electrons' masses of 12 semiconductors were 8% off HSE06's."}, "notes": ["A carrier's mass is the harmonic mean over directions.", "The distance to the next band is the least at one k-point, among the states within 0.1 eV of the edge.", "The remaining notes are on the crystal's structure and ground state.", "In a chromate or an alkali metal's vanadate, the gap in r²SCAN can be too wide, as four were by 15 to 23% in our tests."], "structure": {"cell": {"a": 8.296, "b": 6.851, "c": 6.528}, "sites": [["Cs", "2a", 0, 0.0941, 0], ["Rb", "4b", 0.232, 0.3527, 0.4933], ["V", "2a", 0, 0.8154, 0.4827], ["O", "2a", 0, 0.0654, 0.4651], ["O", "2a", 0, 0.7153, 0.2403], ["O", "4b", 0.1699, 0.7383, 0.6094]], "relaxed_in": "r²SCAN", "starting_structure": "a calculated one from the Alexandria database"}, "values": {"electron_mass_mₑ": 0.75, "electron_masses_by_direction_mₑ": {"along a": 0.67, "along b": 0.76, "along c": 0.83}, "electron_density_of_states_mass_mₑ": 0.72, "effective_density_of_conduction_states_at_300_K_per_cm3": 1.5e+19, "conduction_bottom_at": "Γ", "distance_to_the_next_conduction_band_eV": 0.31, "hole_mass_mₑ": 11, "hole_masses_by_direction_mₑ": {"along a": 5.8, "along b": 13, "along c": 27}, "hole_density_of_states_mass_mₑ": 12, "effective_density_of_valence_states_at_300_K_per_cm3": 1e+21, "valence_top_at": "Γ", "distance_to_the_next_valence_band_eV": 0.0}, "ground_state": {"method": "r²SCAN", "program": "dft", "energy_above_hull_meV_per_atom": 45, "magnetic_order": "none"}, "run_times": {"this_property": ["r²SCAN single point with band energies, 5 runs (16 atoms, 36 k-points): from 11 s (bands at 36 k-points) to 54 s (bands at 320 k-points) on 16 vCPUs (Intel Xeon), summing to 2.8 min.", "BoltzTraP2, band interpolation and Boltzmann transport (16 atoms, 10 bands, 285 irreducible k-points): 3 s on 4 vCPUs (AMD EPYC).", "Together these used 44 vCPU-minutes."]}}